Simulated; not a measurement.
{"formula": "Al2SeS2", "space_group": "C2/m", "property": "lattice thermal conductivity", "of": {"temperature_K": 600}, "method": {"name": "the phonons' Boltzmann equation with three-phonon, four-phonon and isotope scattering, and wave-like tunnelling between branches, on forces from r²SCAN+rVV10", "program": "The DFT code, phono3py 4.13 and FourPhonon 1.3, with our own scripts for the force constants", "known_error": "In our test of r²SCAN+rVV10 near 300 K on 14 crystals of layers or chains, and none of molecules, it was typically a factor of 1.4 from the measured value, and mostly too high."}, "notes": ["Se and S are ordered here on sites with like surroundings, over which a real sample may mix them at random. The conductivity is the ordered model's. Scattering by disorder is left out, so the disordered alloy's may be several times lower, above all where it mixes unlike masses.", "The conductivity is a mean over directions, for the perfect lattice as it is at 0 K, whether or not that survives to this temperature.", "The force constants were fitted to the forces in 142 randomly displaced supercells, with Born charges found by perturbation theory with r²SCAN.", "The strongest bonds set the cubic forces' share, which says little of a loosely held atom.", "The carriers' medians are weighted by the heat that each mode carries, and that of the free path needn't be the product of the other two. These medians follow whichever modes still carry the heat, so more scattering can raise them.", "Branches are counted from the lowest at each wavevector.", "The phonons' mesh has 918 wavevectors, and a listed mode's share of the heat is that of all its equivalent wavevectors together. The modes nearest Γ also stand for the longer waves that the mesh misses, so their shares, and those of the lowest frequencies, depend on the mesh. The four-phonon rates are sampled at random, so the lifetime and share of a mode that is scattered mostly that way can be far off.", "Tunnelling between branches is in the conductivity, and is left out of the shares of the heat and of the medians.", "An element's sites are numbered in the order in which the structure lists them.", "Wavevectors q are in the reciprocal axes of the conventional cell.", "The remaining notes are on the crystal's structure and ground state.", "The gap in r²SCAN+rVV10 is typically 20 to 30% too narrow, by our tests."], "caution": "Some of these results are doubtful; see the notes after them.", "structure": {"cell": {"a": 19.707, "b": 3.573, "c": 6.043, "beta": 93.11}, "sites": [["Al", "4i", 0.1159, 0, 0.4247], ["Al", "4i", 0.3455, 0, 0.9915], ["Se", "4i", 0.2195, 0, 0.2323], ["S", "4i", 0.1094, 0, 0.7897], ["S", "4i", 0.4362, 0, 0.7384]], "relaxed_in": "r²SCAN+rVV10", "starting_structure": "a calculated one from the Alexandria database"}, "values": {"conductivity_W_per_m_K": 2.0, "conductivity_by_axis_W_per_m_K": {"a": null, "b": 3.9, "c": null}, "isotopically_pure_conductivity_W_per_m_K": 2.0, "conductivity_in_100_nm_grains_W_per_m_K": 1.8, "frequency_below_which_heat_is_carried_in_100_nm_grains_cm-1": {"50%": 93, "90%": 224}, "percent_of_heat_by_the_lowest_three_branches_in_100_nm_grains": 36, "lattice_thermal_diffusivity_mm2_per_s": 1.1, "isochoric_heat_capacity_MJ_per_m3_K": 1.88, "heat_carriers": {"median_free_path_nm": 4.8, "median_speed_km_per_s": 2.6, "median_lifetime_ps": 1.7, "percent_of_heat_capacity_that_carries_half_the_heat": 3.9}, "frequency_below_which_heat_is_carried_cm-1": {"50%": 89, "90%": 202}, "percent_of_heat_by_frequency_cm-1": {"0 to 50": 27, "50 to 100": 33, "100 to 150": 21, "150 to 200": 8, "200 to 250": 2, "250 to 300": 1, "300 to 350": 1, "350 to 400": 2, "over 400": 4}, "percent_of_heat_by_branch": {"1": 10, "2": 20, "3": 11, "4": 7, "5": 10, "6": 11, "7 to 30": 31}, "modes_that_carry_the_most_heat": [{"branch": 2, "at": "q = (0, 1/17, 0)", "equivalent_wavevectors": 2, "frequency_cm-1": 18, "speed_km_per_s": 3.4, "lifetime_ps": 58, "percent_of_heat": 3.1}, {"branch": 2, "at": "q = (0, 0, 1/9)", "equivalent_wavevectors": 2, "frequency_cm-1": 20, "speed_km_per_s": 3.1, "lifetime_ps": 38, "percent_of_heat": 2.0}, {"branch": 2, "at": "q = (1/3, 0, −1/9)", "equivalent_wavevectors": 2, "frequency_cm-1": 23, "speed_km_per_s": 2.9, "lifetime_ps": 30, "percent_of_heat": 1.1}, {"branch": 2, "at": "q = (1/3, 0, 0)", "equivalent_wavevectors": 2, "frequency_cm-1": 11, "speed_km_per_s": 1.9, "lifetime_ps": 55, "percent_of_heat": 1.0}, {"branch": 2, "at": "q = (1/3, 1/17, 0)", "equivalent_wavevectors": 4, "frequency_cm-1": 18, "speed_km_per_s": 2.7, "lifetime_ps": 14, "percent_of_heat": 0.9}, {"branch": 2, "at": "q = (0, 1/17, 1/9)", "equivalent_wavevectors": 4, "frequency_cm-1": 34, "speed_km_per_s": 3.8, "lifetime_ps": 6.9, "percent_of_heat": 0.8}, {"branch": 1, "at": "q = (0, 1/17, 1/9)", "equivalent_wavevectors": 4, "frequency_cm-1": 17, "speed_km_per_s": 2.6, "lifetime_ps": 14, "percent_of_heat": 0.8}, {"branch": 3, "at": "q = (0, 0, 1/9)", "equivalent_wavevectors": 2, "frequency_cm-1": 39, "speed_km_per_s": 5.8, "lifetime_ps": 4.2, "percent_of_heat": 0.8}], "heat_capacity_weighted_anharmonic_linewidth_percent_of_frequency": 5.3, "cubic_forces_at_classical_thermal_displacements_percent_of_harmonic": 24, "four_phonon_percent_of_heat_carrying_phonons_scattering": 26, "tunnelling_percent_of_conductivity": 15}, "ground_state": {"method": "r²SCAN+rVV10", "program": "dft", "energy_above_hull_meV_per_atom": 50, "magnetic_order": "none"}, "notes_on_the_results": {"notes": ["The lowest value by direction isn't settled, since much of it is tunnelling between modes, which this method overestimates across weakly bound layers or chains. So only the highest counts as a value.", "The conductivity would be 63% higher without four-phonon scattering, and 8% lower in the relaxation-time approximation. The rise without four-phonon scattering is more than those collisions' share suggests, partly since it rests on modes with little other scattering, which are sampled coarsely.", "Our own correction for the longest sound waves, which phono3py's mesh samples poorly, gives 6% of the conductivity.", "The grains' walls are taken to scatter every phonon. The conductivity in grains includes 0.30 W/(m K) of tunnelling, which was calculated again with the walls' scattering added to the modes' widths.", "Tunnelling isn't calculated again for the mean values without four-phonon scattering and with one isotope of each element, but is held at 0.29 W/(m K).", "By the fitted force constants, the lowest optical mode at Γ is 49 cm⁻¹, moving the atoms mostly along c, with 44% of its kinetic energy on S (27% on S2 and 17% on S1), 40% on Al (25% on Al2 and 15% on Al1) and 16% on Se; and the lowest mode of the waves that double the cell, at the zone-boundary point q = (1, 0, 0), is 6 cm⁻¹, moving the atoms mostly along c, with 39% of its kinetic energy on Se, 33% on S (17% on S1 and 16% on S2) and 28% on Al (14% on Al1 and 14% on Al2). Under 40 cm⁻¹ the fit can be off by tens of cm⁻¹, and can hide a weak instability. A mode can be low because its atoms are heavy, so these shares needn't show which atom is held most loosely.", "At 600 K its phonons are strongly damped. Heat then also shifts their frequencies, which is left out, and can change the value by a third or more.", "In its harmonic spectrum, by frozen waves, a mode at Γ or on the zone's boundary is too soft, beside the calculation's noise, to be sure of its frequency or that it's real.", "The remaining notes are on the crystal's structure and ground state.", "Another structure of this formula, one from OQMD in space group I4_1md, lies 30 meV per atom below the crystal."]}, "run_times": {"this_property": ["Drawing of randomly displaced supercells: 2 s on 4 vCPUs (AMD EPYC).", "r²SCAN+rVV10 single point, 146 runs: from 4 s (30 atoms, 12 k-points) to 29 s (30 atoms, 36 k-points) on 16 vCPUs, summing to 22 min.", "r²SCAN DFPT permittivity and Born charges with their ground state (10 atoms, 80 k-points, further k-points of its own for the field's response): 26 s on 16 vCPUs (Intel Xeon).", "phono3py and FourPhonon, phonon Boltzmann transport with three-phonon scattering and randomly sampled four-phonon processes, after a fit of force constants to given forces (10 atoms, 918 three-phonon q-points): 5.7 min on 16 vCPUs (AMD EPYC).", "Together these used 7.6 vCPU-hours."]}}